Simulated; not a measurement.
{"formula": "Mg2Mo3O8", "space_group": "P6_3mc", "property": "point defect", "of": {"defect": "Al on Mg's site", "site": ["Mg", "2b", "1/3", "2/3", 0]}, "method": {"name": "r²SCAN supercell at one k-point, searched from several starting structures in PBEsol, corrected for its size, and set against HSE06's band edges", "program": "VASP 6.6.1, with our DFT code for the band edges and the permittivity, and pydefect 0.10.1 for the correction", "known_error": "Twenty donors' levels were 0.15 eV from measured ones on average, but the seven deeper than 0.1 eV were 0.4 off and the worst 1.4; formation energies were 0.5 eV off for Schottky and Frenkel pairs, nearly all in halides, and a like calculation of neutral oxygen vacancies was 0.8 eV off."}, "notes": ["Charges from +1 to −1 were calculated, in a supercell of 78 atoms whose images lie 9.9 Å apart. There, at one mean-value k-point, away from Γ, VASP relaxed nine defect structures with PBEsol, and then, with r²SCAN, the best at each charge that the defect held. A relaxation stops, often at its first step in the second functional, once it is predicted to gain under 4 meV more in the first or 8 meV in the second, and that gain is counted. One that runs out of steps may have up to 50 meV left. The size correction (after Kumagai and Oba) uses a static permittivity of 6.8 to 13.8 by axis. Of two sites it is on the one that is lowest at a charge of +1, by 0.17 eV in PBEsol. Its other charges were started only there, and on another site its levels may differ.", "Only the nearest neighbours are listed, so longer bonds may be left out. In such a compound of Mo, HSE06's gap may be too wide as well as too narrow, and the levels' depths err with it. The edges' error also passes into the formation energies of charged states, and of those with a shallow or localised carrier.", "The remaining notes are on the crystal's structure and ground state.", "The gap in r²SCAN is typically 20 to 30% too narrow, by our tests."], "caution": "Some of these results are doubtful; see the notes after them.", "values": {"host_band_gap_eV": 2.98, "stable_charges": [1, 0], "further_charges_may_be_stable": true, "transition_levels": [{"charges": "+1/0", "above_valence_band_eV": null, "below_conduction_band_eV": null}], "formation_energy_with_fermi_level_at_valence_band_top_eV": {"+1": -1.95, "0": null}, "formation_energy_with_fermi_level_in_mid_gap_eV": -0.46, "growth_for_these_energies": {"favours_the_defect": "most", "chemical_potentials_from_elements_at_0_K_eV": {"Al": -3.52, "Mg": -3.15}, "in_equilibrium_with": ["elemental Mo", "solid MoO₂ from the Materials Project", "solid Al₂O₃ from the Materials Project"]}}, "structure": {"cell": {"a": 5.754, "c": 9.923}, "sites": [["Mg", "2b", "1/3", "2/3", 0], ["Mg", "2b", "1/3", "2/3", 0.4355], ["Mo", "6c", 0.1455, 0.8545, 0.6968], ["O", "2a", 0, 0, 0.0543], ["O", "2b", "1/3", "2/3", 0.8024], ["O", "6c", 0.1674, 0.8326, 0.3138], ["O", "6c", 0.4875, 0.5125, 0.5806]], "relaxed_in": "r²SCAN", "starting_structure": "a measured one from the Crystallography Open Database"}, "ground_state": {"method": "r²SCAN", "program": "our DFT code", "energy_above_hull_meV_per_atom": 0, "magnetic_order": "none"}, "notes_on_the_results": {"notes": ["Aligned by the mean electrostatic potential, HSE06's valence-band top lies 0.58 eV below r²SCAN's, and its conduction-band bottom 0.41 eV above r²SCAN's, whose gap is 1.99 eV with the supercell's settings. Unless it is said below, a deep level stays put while those edges move, so its depth changes by that edge's shift.", "The level (+1/0) isn't settled: at a charge of 0, the search for a trapped electron found only one that has at most a quarter of its orbital on any one atom, and whose depth this method can't give. Such a carrier can still be a small polaron that one atom shares with its neighbours. By r²SCAN or r²SCAN+rVV10, with the self-interaction taken out, most that we examined had over two thirds of their orbital on seven atoms. It isn't known whether the defect can turn negative.", "At a charge of +1, it has 4 O at 1.81 Å, where Mg had 4 O at 1.96 Å.", "At a charge of −1 the extra electrons spread widely from each of the search's usual starting structures that settled in PBEsol, whose conduction band lies too low. So four distorted starting structures were relaxed again at a k-point where that band lies 0.07 eV higher. None gave a settled structure with those electrons localised in the gap. A DX centre isn't ruled out.", "These further numbers aren't settled. At a charge of 0 the search for a trapped electron found one that is bound by 0.83 eV, but only 23% of it lies on its leading atom. The distortion that traps the electron costs 0.53 eV, so that its light would peak at 1.62 eV.", "These numbers aren't settled, and are only for information. With the Fermi level at the valence-band top, the formation energy came out at 0.81 eV or less at a charge of 0. A bound isn't a run's energy, but that of the next charge with a weakly bound carrier added.", "O₂ is taken as no richer than at 1000 K and 1 bar, and all else is at 0 K. With the Fermi level less than 1.95 eV above the valence-band top its energy is below zero, so it would form until it had pushed the Fermi level back."]}, "run_times": {"this_property": ["Our DFT code, r²SCAN single point (26 atoms, 48 k-points): 14 s on 4 vCPUs (Intel Xeon).", "Our DFT code, HSE06 single point with band energies (26 atoms, 48 k-points, bands at 1 k-point): 59 s on 16 vCPUs (AMD EPYC).", "Our DFT code, r²SCAN single point with band energies (26 atoms, 75 k-points, bands at 4 k-points): 21 s on 4 vCPUs (Intel Xeon).", "Our DFT code, r²SCAN DFPT Γ-point phonons, permittivity and Born charges with their ground state (26 atoms, 75 k-points, further k-points of its own for the field's response): 3.0 min on 16 vCPUs (Intel Xeon).", "pydefect, finite-size charge corrections, 15 runs: 2 to 5 s each on 4 vCPUs, summing to 44 s.", "Its runs, timed or not, include those on the perfect crystal, and any on an element, but not those behind its hull of competing phases."]}}